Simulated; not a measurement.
{"reaction": "Te(OSiMe3)2 → Te(OSiMe3) + OSiMe3", "what": "Loss of OSiMe3 from bis(trimethylsiloxo)tellurium as a radical, in the gas", "ligands": {"OSiMe3": "trimethylsiloxo"}, "about": "Each species is calculated as one uncharged molecule in vacuum, in its lowest form found, whatever its form in a real solid, liquid or vapour. Molecules are chosen to fill series, and some have never been made.", "series": ["Loss of OSiMe3 from M(OSiMe3)2 as a radical, in the gas", "Loss of X from TeX2 as a radical, in the gas", "Loss of OSiMe3 from Te(OSiMe3)Z as a radical, in the gas"], "method": {"program": "The DFT code, in Gaussian basis sets, with all electrons and scalar relativity (X2C).", "structures": "Shapes, conformers and spins were searched with the learned potential OrbMol-v2. The lowest few of each spin were then relaxed in PBE0-D3(BJ), which also gave the harmonic vibrations. That used x2c-TZVPPall on C and H, and the energies' basis on other atoms.", "energies": "Single points on those structures, each with a search for lower electronic states, in x2c-TZVPPall (quadruple zeta from K on) with added diffuse functions, and with no counterpoise correction. Open shells are unrestricted, and so is a singlet where that lowers it. Each species has the spin that is lowest in ωB97M-V, which is the main method. ωB97M(2) is a double hybrid.", "CCSD(T)": "On restricted Hartree–Fock orbitals, in x2c-TZVPPall, plus MP2's change on going to x2c-QZVPPall with added diffuse functions. Hf to Hg instead have cc-pwCVTZ-PP and cc-pwCVQZ-PP, with core potentials. The valence is correlated, with any shells just under it, and the rest is frozen. It isn't extrapolated to a complete basis.", "thermal_terms": "An ideal gas at 1 bar, of rigid rotors with PBE0-D3(BJ)'s unscaled harmonic vibrations. The entropy of modes under about 100 cm⁻¹ is damped by Grimme's formula. Only one conformer counts, so entropies and free energies of floppy molecules are rough. All the methods share these terms, and the spin–orbit shift.", "charges_and_bond_orders": "Intrinsic charges and spin populations come from the DFT code's own form of intrinsic atomic orbitals, and bond orders are Wiberg–Mayer indices in similar orbitals.", "spin_orbit_coupling": "Its shift is that of self-consistent two-component PBE0, in a triple-zeta basis with spin–orbit core potentials on heavy atoms. A light degenerate radical has its first-order lowering instead, and a free F, Cl or Br atom has its hydride's shift plus that lowering (an atom's from the DFT code's built-in PBE atom)."}, "check_against_measurements": "This reaction counts as unchecked, as the check had too few cases like it. On 36 measured main-group bond enthalpies (nearly all to H, halogens or alkyls, and none of them to Ga or In), ωB97M-V is off by a mean of 10 kJ/mol (3.1%), and passes the marks that were set beforehand.", "check_of_the_search": "Of 139 random reactions that were searched again, with 2.5 times the effort and other random starts, 0 of 263 species and 2 of 32 saddles came out over 4 kJ/mol lower. The largest fall in a barrier was 41 kJ/mol (13%). The reaction enthalpies moved by a mean of 0.1 kJ/mol (0.04%). That leaves out 1 whose repeat hadn't ended.", "products_less_reactants": {"enthalpy_at_298_K_kJ_per_mol": {"ωB97M-V": 291.3, "PBE0-D3(BJ)": 283.9, "r²SCAN-D4": 276.6, "ωB97M(2)": 302.1, "CCSD(T)": 301.4}, "agreement": "The 5 values agree on its sign. They span 26 kJ/mol, or 9% of ωB97M-V's.", "its_parts_kJ_per_mol": {"ωB97M-V electronic energy": 316.5, "spin–orbit shift": -18.0, "PBE0-D3(BJ) zero-point energy": -7.7, "heating to 298 K": 0.4}, "PBE0-D3(BJ)_entropy_at_298_K_J_per_mol_K": 195, "ωB97M-V_Gibbs_energy_at_1_bar_kJ_per_mol": {"298 K": 233, "500 K": 191, "700 K": 149}, "D3(BJ)_dispersion's_part_of_PBE0's_value_kJ_per_mol": 20.5}, "the_broken_bond_in_PBE0-D3(BJ)": {"ligand": "OSiMe3", "distances_Å": {"Te–O": 1.937}, "bond_order": 0.81, "relaxed_force_constant_N_per_m": 334, "ligand's_intrinsic_charge_e": -0.43, "ligand's_Bader_charge_e": -0.57, "electronic_energy_to_part_the_unrelaxed_fragments_kJ_per_mol": 310, "their_relaxation_afterwards_kJ_per_mol": {"the rest": 0, "the ligand": -1}}, "ceilings_on_the_rate": {"method": "A rough ceiling, as no path was searched: the equilibrium constant, times the rate at which the two products would rejoin if every collision of hard spheres 5 Å across did so, and at most kT/h. A barrier to rejoining, a change of spin or the need to line up makes the real rate lower, perhaps by powers of ten. It's the forward rate alone, in the high-pressure limit, so a small molecule at a reactor's pressure can be far slower, and a surface far faster. The rates aren't checked against measurements, and an error of 10 kJ/mol changes one 8-fold at 300 °C. The methods share their entropies, whose error can be tenfold too, and isn't in the spread.", "200 °C": {"log10_of_the_rate_per_s": {"ωB97M-V": -12.0, "PBE0-D3(BJ)": -11.2, "r²SCAN-D4": -10.4, "ωB97M(2)": -13.2, "CCSD(T)": -13.1}, "spread_across_methods_in_powers_of_ten": 2.8, "in_ωB97M-V": {"set_by": "the products' parting", "ΔH_kJ_per_mol": 289, "log10_of_the_prefactor_of_exp(−ΔH/RT)_per_s": 19.9}}, "300 °C": {"log10_of_the_rate_per_s": {"ωB97M-V": -6.4, "PBE0-D3(BJ)": -5.7, "r²SCAN-D4": -5.0, "ωB97M(2)": -7.3, "CCSD(T)": -7.3}, "spread_across_methods_in_powers_of_ten": 2.3, "in_ωB97M-V": {"set_by": "the products' parting", "ΔH_kJ_per_mol": 288, "log10_of_the_prefactor_of_exp(−ΔH/RT)_per_s": 19.9}}, "400 °C": {"log10_of_the_rate_per_s": {"ωB97M-V": -2.4, "PBE0-D3(BJ)": -1.8, "r²SCAN-D4": -1.2, "ωB97M(2)": -3.2, "CCSD(T)": -3.2}, "spread_across_methods_in_powers_of_ten": 2.0, "in_ωB97M-V": {"set_by": "the products' parting", "ΔH_kJ_per_mol": 287, "log10_of_the_prefactor_of_exp(−ΔH/RT)_per_s": 19.9}}}, "species": [{"species": "Te(OSiMe3)2", "name": "bis(trimethylsiloxo)tellurium", "formula": "C6H18O2Si2Te", "spin": "singlet", "starts_relaxed": {"by the learned potential": 32, "by DFT, until clearly higher": 2}, "in_PBE0-D3(BJ)": {"bonds_to_the_centre": [{"ligand": "OSiMe3", "count": 2, "distances_Å": {"Te–O": 1.937}, "bond_order": 0.81, "relaxed_force_constant_N_per_m": 334, "ligand's_intrinsic_charge_e": -0.43}], "angles_degrees": {"O–Te–O": [97]}, "centre's_charge_e": {"intrinsic": 0.86, "Bader": 1.15}, "dipole_moment_D": 0.13, "highest_filled_level_eV": -5.75, "orbital_gap_eV": 4.34, "zero_point_energy_kJ_per_mol": 604.3, "entropy_at_298_K_J_per_mol_K": 594, "strongest_harmonic_infrared_bands_[cm⁻¹,km/mol]": [[834, 84], [861, 338], [870, 754], [925, 307], [1272, 208]], "atoms_Å": "Te 0.000 0.000 0.000; C 3.641 1.255 0.027; Si 2.432 1.530 1.422; C 3.267 1.380 3.080; C 1.594 3.186 1.236; O 1.287 0.310 1.415; H 4.415 2.027 0.027; H 3.135 1.290 -0.941; H 4.133 0.285 0.120; H 2.545 1.504 3.889; H 3.736 0.401 3.193; H 4.041 2.142 3.196; H 0.903 3.371 2.061; H 2.332 3.992 1.225; H 1.022 3.236 0.308; C -3.576 -0.020 1.393; Si -2.346 1.343 1.724; C -3.171 3.013 1.716; C -1.459 1.038 3.336; O -1.238 1.413 0.472; H -3.079 -0.992 1.344; H -4.098 0.143 0.447; H -4.325 -0.068 2.187; H -3.920 3.081 2.510; H -3.671 3.197 0.763; H -2.439 3.807 1.872; H -0.756 1.844 3.554; H -2.171 0.975 4.163; H -0.892 0.105 3.302"}}, {"species": "Te(OSiMe3)", "name": "(trimethylsiloxo)tellurium", "formula": "C3H9OSiTe", "spin": "doublet", "⟨S²⟩_in_ωB97M-V": 0.753, "starts_relaxed": {"by the learned potential": 24, "by DFT, until clearly higher": 1}, "in_PBE0-D3(BJ)": {"bonds_to_the_centre": [{"ligand": "OSiMe3", "count": 1, "distances_Å": {"Te–O": 1.938}, "bond_order": 0.96, "relaxed_force_constant_N_per_m": 356, "ligand's_intrinsic_charge_e": -0.38}], "centre's_charge_e": {"intrinsic": 0.38, "Bader": 0.53}, "centre's_intrinsic_spin_population": 0.89, "dipole_moment_D": 1.24, "highest_filled_level_eV": -5.91, "orbital_gap_eV": 2.28, "zero_point_energy_kJ_per_mol": 301.2, "entropy_at_298_K_J_per_mol_K": 422, "strongest_harmonic_infrared_bands_[cm⁻¹,km/mol]": [[766, 22], [860, 179], [894, 538], [1274, 127], [3131, 38]], "atoms_Å": "Te 0.000 0.000 0.000; C -2.264 -2.876 -1.023; Si -2.907 -1.351 -0.165; C -3.539 -0.114 -1.409; C -4.212 -1.777 1.091; O -1.671 -0.654 0.731; H -1.465 -2.622 -1.723; H -3.060 -3.368 -1.587; H -1.869 -3.594 -0.301; H -2.753 0.168 -2.113; H -4.369 -0.533 -1.984; H -3.896 0.792 -0.915; H -5.075 -2.244 0.610; H -4.558 -0.883 1.613; H -3.822 -2.474 1.836"}}, {"species": "OSiMe3", "name": "trimethylsiloxyl radical", "formula": "C3H9OSi", "smiles": "C[Si](C)(C)[O]", "spin": "doublet", "⟨S²⟩_in_ωB97M-V": 0.754}], "run_times": ["search over shapes, conformers and spins, with the learned potential OrbMol-v2, 3 runs (14 to 29 atoms): 21 to 176 s each on 4 vCPUs (AMD EPYC).", "PBE0-D3(BJ) relaxations and vibrations, in the DFT code (29 atoms): 402 s on 16 vCPUs (AMD EPYC).", "single points in four functionals, with PBE0's charges and bond orders, in the DFT code (29 atoms): 311 s on 16 vCPUs (AMD EPYC).", "PBE0-D3(BJ) relaxations and vibrations, in the DFT code (15 atoms): 293 s on 8 vCPUs (AMD EPYC).", "single points in four functionals, with PBE0's charges and bond orders, in the DFT code (15 atoms): 223 s on 8 vCPUs (AMD EPYC).", "PBE0-D3(BJ) relaxations and vibrations, in the DFT code (14 atoms): 65 s on 4 vCPUs (AMD EPYC).", "single points in four functionals, with PBE0's charges and bond orders, in the DFT code (14 atoms): 90 s on 4 vCPUs (AMD EPYC).", "PBE0 single points without and with spin–orbit coupling, in the DFT code (29 atoms): 57 s on 8 vCPUs (AMD EPYC).", "CCSD(T) in a triple-zeta basis, and MP2 in a quadruple-zeta one, in the DFT code (29 atoms): 64 s on one H200.", "PBE0 single points without and with spin–orbit coupling, in the DFT code, 2 runs (14 to 15 atoms): 49 to 151 s each on 4 vCPUs (AMD EPYC).", "CCSD(T) in a triple-zeta basis, and MP2 in a quadruple-zeta one, in the DFT code, 2 runs (14 to 15 atoms): 172 to 1,716 s each on 16 vCPUs (AMD EPYC, Intel Xeon).", "PBE0-D3(BJ) single points of the two unrelaxed fragments, in the DFT code (15 atoms): 28 s on 8 vCPUs (AMD EPYC)."]}